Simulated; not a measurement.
{"formula": "Ba3Te4O11", "space_group": "P-1", "property": "dielectric response", "method": {"name": "r²SCAN perturbation theory, at 0 K", "program": "dft", "known_error": "In our tests against measurements, in r²SCAN, electronic permittivities of main-group and closed-shell compounds were typically 4% too high (65 crystals), and static ones under 20 were 4% off (85, mostly measured at room temperature)."}, "notes": ["The indices and the reflectance, at normal incidence, hold well below the gap and above the vibrations, and the polarisability is by Clausius and Mossotti's relation. A single permittivity is a mean over directions, and the single index and the reflectance follow from the mean electronic permittivity. The principal indices are listed lowest first, and the birefringence is their spread.", "Tensors have x along a and y in the plane of a and b, and a Born tensor is that of the atom at its site's listed position, with a row for each direction of the field. An element's sites are numbered in the structure's order.", "The listed frequencies are harmonic, at Γ and transverse, with each degenerate set given once. Stability away from Γ wasn't calculated.", "The values leave out spin–orbit coupling.", "The remaining notes are on the crystal's structure and ground state.", "The gap in r²SCAN is typically 20 to 30% too narrow, by our tests."], "structure": {"cell": {"a": 7.948, "b": 9.518, "c": 10.079, "alpha": 97.93, "beta": 110.9, "gamma": 103.06}, "sites": [["Ba", "2i", 0.1416, 0.4089, 0.1767], ["Ba", "2i", 0.2839, 0.5432, 0.6269], ["Ba", "2i", 0.3097, 0.015, 0.1131], ["Te", "2i", 0.0497, 0.7596, 0.2829], ["Te", "2i", 0.0776, 0.8773, 0.7029], ["Te", "2i", 0.4391, 0.1935, 0.5387], ["Te", "2i", 0.4716, 0.3078, 0.943], ["O", "2i", 0.0039, 0.0573, 0.1535], ["O", "2i", 0.0581, 0.6771, 0.1082], ["O", "2i", 0.0657, 0.602, 0.3721], ["O", "2i", 0.1474, 0.2787, 0.4129], ["O", "2i", 0.2097, 0.7601, 0.8051], ["O", "2i", 0.264, 0.3518, 0.8104], ["O", "2i", 0.334, 0.8658, 0.3606], ["O", "2i", 0.4, 0.3156, 0.1], ["O", "2i", 0.405, 0.1023, 0.8787], ["O", "2i", 0.4612, 0.6075, 0.3608], ["O", "2i", 0.4817, 0.2069, 0.372]], "relaxed_in": "r²SCAN", "starting_structure": "a measured one from the Crystallography Open Database"}, "values": {"static_permittivity": 16.8, "electronic_permittivity": 3.65, "ionic_permittivity": 13.1, "refractive_index": 1.91, "principal_refractive_indices": [1.833, 1.898, 1.997], "birefringence": 0.164, "reflectance_below_the_gap": 0.098, "electronic_polarisability_Å3_per_formula_unit": 37.7, "static_permittivity_tensor": [[25.1, -0.1, 6.4], [-0.1, 10.6, -0.2], [6.4, -0.2, 14.6]], "electronic_permittivity_tensor": [[3.72, -0.1, 0.27], [-0.1, 3.53, 0.06], [0.27, 0.06, 3.71]], "born_charges_e": [{"site": "Ba1", "mean": 2.76, "tensor": [[2.5, -0.08, -0.15], [0.16, 2.86, 0.27], [-0.11, 0.27, 2.92]]}, {"site": "Ba2", "mean": 2.88, "tensor": [[2.64, -0.05, -0.12], [-0.07, 3.24, -0.08], [-0.11, -0.13, 2.76]]}, {"site": "Ba3", "mean": 2.81, "tensor": [[2.79, -0.06, -0.02], [-0.13, 2.54, -0.2], [-0.19, -0.06, 3.09]]}, {"site": "Te1", "mean": 3.63, "tensor": [[5.01, 1.4, 1.1], [0.45, 2.61, -0.16], [1.53, 0.49, 3.27]]}, {"site": "Te2", "mean": 2.89, "tensor": [[2.9, 0.22, 0.69], [0.15, 2.89, 0.83], [0.68, 0.9, 2.88]]}, {"site": "Te3", "mean": 3.41, "tensor": [[3.85, -1.55, 0.76], [-0.81, 2.71, 0.11], [1.0, -0.33, 3.67]]}, {"site": "Te4", "mean": 2.9, "tensor": [[2.29, -0.92, 0.4], [-0.78, 2.94, -0.17], [-0.1, -0.36, 3.46]]}, {"site": "O1", "mean": -1.83, "tensor": [[-2.0, 0.08, 0.44], [0.43, -1.5, -0.36], [0.49, 0.02, -1.97]]}, {"site": "O2", "mean": -1.78, "tensor": [[-1.44, 0.14, 0.23], [0.06, -1.34, -0.03], [0.41, -0.43, -2.57]]}, {"site": "O3", "mean": -1.83, "tensor": [[-1.52, -0.12, 0.11], [0.19, -2.31, 0.48], [-0.1, 0.71, -1.65]]}, {"site": "O4", "mean": -2.13, "tensor": [[-2.26, -0.17, -0.86], [-0.35, -1.92, -0.22], [-1.21, -0.57, -2.22]]}, {"site": "O5", "mean": -1.85, "tensor": [[-1.96, 0.93, -0.72], [0.36, -1.97, 0.3], [-0.27, 0.38, -1.62]]}, {"site": "O6", "mean": -2.19, "tensor": [[-2.96, -0.43, -1.31], [0.36, -1.45, 0.43], [-1.46, 0.03, -2.15]]}, {"site": "O7", "mean": -2.37, "tensor": [[-3.77, -0.02, -1.24], [0.25, -1.51, 0.1], [-1.88, -0.04, -1.83]]}, {"site": "O8", "mean": -1.8, "tensor": [[-1.59, -0.09, 0.19], [0.15, -1.47, -0.16], [1.0, 0.24, -2.33]]}, {"site": "O9", "mean": -1.87, "tensor": [[-1.51, 0.46, 0.04], [-0.12, -2.62, -0.44], [-0.05, -0.5, -1.47]]}, {"site": "O10", "mean": -1.86, "tensor": [[-1.55, 0.53, 0.18], [-0.06, -2.27, -0.62], [-0.27, -0.92, -1.76]]}, {"site": "O11", "mean": -1.78, "tensor": [[-1.4, -0.27, 0.28], [-0.24, -1.45, -0.08], [0.66, 0.31, -2.48]]}], "infrared_active_frequencies_cm-1": [32, 50, 60, 64, 75, 81, 83, 88, 95, 101, 105, 108, 112, 120, 123, 126, 131, 132, 148, 158, 161, 166, 179, 185, 195, 197, 238, 262, 283, 295, 302, 309, 325, 330, 339, 348, 359, 374, 391, 414, 548, 647, 653, 681, 695, 706, 727, 738, 754, 758, 777], "permittivity_that_each_adds": [1.55, 1.56, 1.57, 1.5, 0.11, 0.42, 0.19, 0.59, 0.17, 0.33, 0.03, 0.06, 0.24, 0.22, 0.16, 0.38, 0.6, 0.17, 0.13, 0.27, 0.06, 0.15, 0.12, 0.06, 0.01, 0.3, 0.05, 0.04, 0.22, 0.29, 0.12, 0.17, 0.07, 0.1, 0.09, 0.03, 0.15, 0.04, 0.02, 0.03, 0.26, 0.11, 0.08, 0.03, 0.11, 0.08, 0.01, 0.01, 0.03, 0.01, 0.01], "other_optical_frequencies_cm-1": [37, 49, 59, 62, 67, 72, 78, 80, 83, 87, 90, 93, 100, 103, 108, 113, 118, 122, 124, 130, 138, 143, 153, 162, 166, 174, 182, 191, 203, 234, 259, 279, 302, 307, 318, 325, 328, 338, 345, 361, 370, 384, 420, 543, 645, 663, 690, 706, 718, 724, 740, 753, 766, 782], "highest_polar_longitudinal_frequency_cm-1": 790}, "ground_state": {"method": "r²SCAN", "program": "dft", "energy_above_hull_meV_per_atom": 0, "magnetic_order": "none"}, "notes_on_the_results": {"notes": ["Of the 13.1 that the ions add to the mean permittivity, 1.57 comes from the vibration at 60 cm⁻¹ (kinetic energy 42% Te, 36% Ba and 22% O), 1.56 from that at 50 cm⁻¹ (59% Te, 22% Ba and 19% O) and 1.55 from that at 32 cm⁻¹ (36% Ba, 35% O and 29% Te). The polar vibrations' mean frequency, weighted by what each adds and taken over inverse squares, is 62 cm⁻¹.", "The lowest optical vibration's kinetic energy is 36% Ba, 35% O and 29% Te, and the highest one's 91% O.", "The structure's symmetry forbids piezoelectricity."]}, "run_times": {"this_property": ["r²SCAN DFPT Γ-point phonons, permittivity and Born charges with their ground state (36 atoms, 18 k-points, further k-points of its own for the field's response): 2.0 min on 16 vCPUs (AMD EPYC)."]}}